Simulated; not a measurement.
{"formula": "EuCuO2", "space_group": "R-3m", "property": "electric field gradients and quadrupole couplings", "method": {"name": "r²SCAN+U (U = 3 eV on Cu)", "program": "dft", "known_error": "In our tests on 74 crystals, none a known magnet or with a U, 83 quadrupole couplings lay typically 10% from the measured ones, but small ones can be far off, and in four salts with nearly degenerate d orbitals Fe's Mössbauer splittings were mostly 1.6 to 3 times too large."}, "notes": ["The gradients are for atoms at rest. Vzz is the tensor's principal value of largest size. A coupling is the size of eQVzz/h, for the isotope's tabulated quadrupole moment Q (Stone, IAEA, INDC(NDS)-0833, 2021).", "Spin–orbit coupling is left out, which can move the gradients at and beside Eu. In our tests it moved some heavy elements' by next to nothing, and Bi's in Bi₂Se₃ by over half.", "The gradients are those of the magnetic state, whose order, uneven filling of the orbitals or slight distortion can give a site a gradient or an asymmetry that the structure's symmetry forbids. Where it makes a site's atoms differ, the largest is given. An NQR line leaves out the hyperfine field of that order, which would split it.", "The remaining notes are on the crystal's structure and ground state.", "r²SCAN can make the volume of a compound of divalent Eu 5% too small. It also binds trivalent Eu too weakly, by about 0.6 eV for each Eu atom beyond its usual error, in our test against measurement.", "r²SCAN+U can choose the wrong magnetic order, or give one to a crystal that really has none."], "caution": "Some of these results are doubtful; see the notes after them.", "structure": {"cell": {"a": 3.651, "c": 16.978}, "sites": [["Eu", "3a", 0, 0, 0], ["Cu", "3b", 0, 0, 0.5], ["O", "6c", 0, 0, 0.3934]], "relaxed_in": "r²SCAN+U (U = 3 eV on Cu)", "starting_structure": "a measured one from the Crystallography Open Database"}, "values": {"sites": {"Eu": {"Vzz_1e21_V_per_m2": null}, "Cu": {"Vzz_1e21_V_per_m2": -11.2, "asymmetry": 0.0, "Vzz_axis": "along c (towards a neighbouring O)", "isotope": "63Cu", "quadrupole_coupling_size_MHz": 59.5, "highest_NQR_line_MHz": 29.8}, "O": {"Vzz_1e21_V_per_m2": 5.08, "asymmetry": 0.0, "isotope": "17O", "quadrupole_coupling_size_MHz": 3.15, "highest_NQR_line_MHz": 0.944}}}, "ground_state": {"method": "r²SCAN+U", "program": "dft", "energy_above_hull_meV_per_atom": 0, "magnetic_order": "ferromagnetic", "kind_of_order_is_decided_in_this_method": false}, "notes_on_the_results": {"notes": ["In 10²¹ V/m², Vzz comes out as +22.8 (asymmetry 0.00) at Eu. That isn't given as a value, since the f shell isn't half full, and this calculation can't be relied on for which of its orbitals are filled.", "By Löwdin's projections, Cu's d orbitals hold 9.67 electrons, and dxy + dx²−y² − (dxz + dyz)/2 − dz² is +0.29, with z along the axis of Vzz. These counts move charge from anions to cations, so they compare only between sites with like neighbours, and to about 0.03 electron. A positive imbalance makes Vzz more positive, but uneven p orbitals, which aren't counted, often outweigh it.", "At O, a coarser mesh of k-points may change the gradient by up to a quarter, or by 0.04 × 10²¹ V/m² where it is small.", "The remaining notes are on the crystal's structure and ground state.", "Its Eu has a moment of about 6 μB, which marks it as trivalent, or nearly so. The real trivalent ion has no moment in its ground state, since its orbital moment, which is left out here, cancels its spin. r²SCAN+U also puts its one empty majority-spin 4f level at or just above the Fermi level, which closes any real gap or makes it far too narrow.", "The magnetic order is undecided, since the lowest states are too close to rank with confidence.", "The gap depends on the order: in r²SCAN+U and on the same k-points, another state, with opposed spins and no net moment, has a gap of 0.28 eV.", "r²SCAN puts europium's filled 4f states too high, which often closes a gap, and then makes its magnetic order unreliable. In that functional the crystal's electrons nearly fill whole bands, so the real one may well be a semiconductor."]}, "run_times": {"this_property": ["r²SCAN+U single point with electric field gradients, 2 runs (4 atoms, spin-polarised): 63 s (6,912 k-points) and 99 s (16,384 k-points) on 16 vCPUs (AMD EPYC).", "r²SCAN+U single point (4 atoms, 4,000 k-points, spin-polarised): 32 s on 16 vCPUs (AMD EPYC).", "Together these used 52 vCPU-minutes."]}}